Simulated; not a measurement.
{"formula": "BaCuFeCmO5", "space_group": "P4mm", "property": "band gap", "method": {"name": "HSE06, without phonons or spin–orbit coupling", "program": "dft", "known_error": "We have no test on such magnets, and in our tests on four magnetic dioxides of actinides HSE06 missed the measured gap by 0.3 eV on average."}, "notes": ["Whether the gap is direct is judged in the zone of the magnetic cell, which is twice as large as the crystal's primitive cell and folds its bands.", "HSE06 can hold up moments and open a false gap in a compound that is really a metal, as many with one d electron or a mixed valence are.", "HSE06 with spin–orbit coupling isn't set up here for magnets.", "The remaining notes are on the crystal's structure and ground state.", "Nearly all the compounds of Cm from which the hull is built are copies of like elements' compounds, so a missing competing phase is likelier than usual.", "The ground state's two gaps alone don't show whether spin–orbit coupling has inverted the bands.", "r²SCAN+U can choose the wrong magnetic order, or give one to a crystal that really has none."], "values": {"band_gap_eV": 2.4, "gap_type": "indirect", "least_direct_gap_eV": 3.03, "band_gap_with_spin_orbit_eV": null, "sizes_of_the_largest_moments_within_atomic_spheres_μB": {"Cm": 6.52, "Fe": 3.75, "Cu": 0.68, "O": 0.23}}, "structure": {"cell": {"a": 3.905, "c": 7.811}, "sites": [["Ba", "1a", 0, 0, 0], ["Cu", "1b", 0.5, 0.5, 0.2537], ["Fe", "1b", 0.5, 0.5, 0.7219], ["Cm", "1a", 0, 0, 0.4712], ["O", "1b", 0.5, 0.5, 0.9582], ["O", "2c", 0.5, 0, 0.2768], ["O", "2c", 0.5, 0, 0.6598]], "relaxed_in": "r²SCAN+U (U = 2.5 eV on Fe)", "starting_structure": "a guess, made by putting other elements into another crystal's structure, with its cell estimated from like compounds, by learned potentials and a fit to DFT's volumes"}, "ground_state": {"method": "r²SCAN+U", "program": "dft", "energy_above_hull_meV_per_atom": 0, "band_gap_eV": 0.28, "band_gap_with_spin_orbit_eV": 0.1, "magnetic_order": "antiferromagnetic"}, "run_times": {"this_property": ["HSE06 single point with band energies (18 atoms, 32 k-points, bands at 3 k-points, spin-polarised): 3.6 min on 16 vCPUs (AMD EPYC)."]}}